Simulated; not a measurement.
{"formula": "Ba3Sc2O5S", "space_group": "P4/mmm", "property": "phonon spectrum", "method": {"name": "harmonic phonons by finite displacements in r²SCAN", "program": "The DFT code for the forces and phonopy 4.13 for the interpolation, with our own scripts for the force constants and sums", "known_error": "In our tests of r²SCAN on insulators without moments, the highest optical frequency at Γ, without any longitudinal shift, was typically 1.3% from the measured one (91 crystals) and the entropy at 298 K 1.2% (62), with nine in ten within about 6 and 4%, but one soft polar mode was 30% too low."}, "notes": ["The force constants are from frozen waves at 8 distinct wavevectors, on a superlattice that is at least 11 Å across.", "The LO–TO splitting is from Born charges and ε∞ found by perturbation theory with r²SCAN.", "The optical frequencies at Γ are without the shift of the longitudinal modes.", "The sums over the modes are given whether or not the crystal survives to each temperature, and leave out anharmonicity and thermal expansion.", "An instability between the calculated wavevectors could be missed, as could a weak one to a uniform strain.", "The Debye temperature is that of a Debye spectrum with the same mean frequency, and can lie far from the usual one, which rests on the sound waves.", "The dispersion's lines are in the reciprocal axes of the conventional cell, and run from Γ up to the wave that doubles the primitive cell. A point with * is interpolated, which is least sure for the lowest branches, and can make a real mode imaginary. At ζ = 0 the longitudinal modes have their shift for that direction.", "The remaining notes are on the crystal's structure and ground state.", "The gap in r²SCAN is typically 20 to 30% too narrow, by our tests."], "structure": {"cell": {"a": 4.145, "c": 11.433}, "sites": [["Ba", "1a", 0, 0, 0], ["Ba", "2g", 0, 0, 0.3479], ["Sc", "2h", 0.5, 0.5, 0.1733], ["O", "1c", 0.5, 0.5, 0], ["O", "4i", 0, 0.5, 0.1979], ["S", "1d", 0.5, 0.5, 0.5]], "relaxed_in": "r²SCAN", "starting_structure": "a calculated one, made by putting other elements into a structure from the Materials Project or the Crystallography Open Database and relaxing it with the learned potential PET-OMat"}, "values": {"has_imaginary_modes": false, "highest_frequency_cm-1": 772, "optical_frequencies_at_gamma_cm-1": [60, 60, 76, 77, 77, 133, 143, 143, 155, 155, 155, 161, 177, 177, 210, 226, 247, 247, 279, 296, 296, 298, 298, 357, 461, 461, 462, 462, 487, 714], "highest_longitudinal_frequency_at_gamma_cm-1": 772, "frequencies_at_zone_boundary_cm-1": {"Z": [24, 24, 52, 52, 57, 79, 79, 79, 134, 144, 144, 154, 154, 178, 178, 187, 203, 211, 226, 247, 247, 277, 296, 296, 298, 298, 439, 461, 461, 462, 462, 487, 772], "X": [61, 78, 78, 82, 87, 90, 101, 102, 108, 135, 137, 155, 165, 182, 210, 217, 224, 265, 277, 280, 282, 294, 319, 323, 354, 388, 428, 436, 438, 465, 531, 610, 713], "R": [62, 77, 79, 84, 85, 89, 99, 107, 121, 124, 137, 167, 172, 181, 185, 217, 223, 271, 277, 282, 286, 298, 319, 323, 351, 382, 429, 436, 438, 465, 531, 608, 716], "M": [63, 77, 77, 88, 102, 107, 107, 112, 112, 130, 130, 131, 166, 172, 185, 185, 219, 246, 246, 300, 300, 359, 364, 364, 384, 384, 431, 435, 438, 447, 563, 667, 723], "A": [70, 76, 76, 93, 103, 108, 108, 112, 112, 129, 129, 133, 166, 172, 185, 185, 217, 246, 246, 300, 300, 355, 364, 364, 384, 384, 435, 435, 438, 444, 563, 664, 726]}, "dispersion_cm-1": {"(ζ, 0, 0)": {"ζ = 0": [0, 0, 0, 60, 60, 76, 77, 82, 133, 143, 145, 155, 155, 161, 177, 177, 182, 210, 226, 247, 248, 279, 295, 295, 298, 357, 401, 461, 461, 462, 487, 580, 714], "ζ = 1/4*": [43, 66, 73, 75, 78, 86, 89, 100, 116, 120, 142, 158, 159, 170, 200, 201, 225, 239, 242, 251, 264, 306, 306, 310, 326, 382, 425, 436, 453, 455, 500, 608, 716], "ζ = 1/2": [61, 78, 78, 82, 87, 90, 101, 102, 108, 135, 137, 155, 165, 182, 210, 217, 224, 265, 277, 280, 282, 294, 319, 323, 354, 388, 428, 436, 438, 465, 531, 610, 713]}, "(ζ, ζ, 0)": {"ζ = 0": [0, 0, 0, 60, 60, 76, 77, 82, 133, 143, 145, 155, 155, 161, 177, 177, 182, 210, 226, 247, 248, 279, 295, 295, 298, 357, 401, 461, 461, 462, 487, 580, 714], "ζ = 1/4": [57, 61, 82, 87, 90, 90, 96, 106, 107, 119, 146, 165, 166, 171, 201, 205, 222, 235, 267, 276, 280, 313, 318, 325, 338, 406, 410, 437, 445, 447, 532, 639, 721], "ζ = 1/2": [63, 77, 77, 88, 102, 107, 107, 112, 112, 130, 130, 131, 166, 172, 185, 185, 219, 246, 246, 300, 300, 359, 364, 364, 384, 384, 431, 435, 438, 447, 563, 667, 723]}, "(0, 0, ζ)": {"ζ = 0": [0, 0, 0, 60, 60, 77, 77, 117, 133, 143, 143, 155, 155, 161, 177, 177, 210, 214, 226, 247, 247, 279, 295, 295, 298, 298, 439, 461, 461, 462, 462, 487, 772], "ζ = 1/4*": [16, 16, 33, 56, 56, 78, 78, 100, 134, 144, 144, 155, 155, 173, 178, 178, 210, 211, 226, 247, 247, 278, 296, 296, 298, 298, 439, 461, 461, 462, 462, 487, 772], "ζ = 1/2": [24, 24, 52, 52, 57, 79, 79, 79, 134, 144, 144, 154, 154, 178, 178, 187, 203, 211, 226, 247, 247, 277, 296, 296, 298, 298, 439, 461, 461, 462, 462, 487, 772]}}, "density_of_states": {"bin_width_cm-1": 40, "percent_of_modes": [1, 10, 17, 9, 10, 7, 8, 8, 6, 4, 6, 6, 1, 2, 1, 2, 1, 1, 2, 0]}, "mean_frequency_cm-1": 258, "mean_frequency_by_element_cm-1": {"Ba": 100, "Sc": 301, "O": 358, "S": 151}, "debye_temperature_of_the_mean_frequency_K": 496, "widest_gap_cm-1": 46, "branch_groups": [{"branches": 32, "range_cm-1": [0, 667], "kinetic_energy_percent": {"O": 44, "Ba": 28, "Sc": 19}}, {"branches": 1, "range_cm-1": [713, 772], "kinetic_energy_percent": {"O": 92}}], "zero_point_energy_meV_per_atom": 48.1, "vibrational_free_energy_meV_per_atom": {"50 K": 48, "100 K": 45, "200 K": 30, "298 K": 6, "600 K": -106, "1000 K": -312}, "vibrational_entropy_J_per_K_mol_atoms": {"50 K": 2.8, "100 K": 8.6, "200 K": 19.1, "298 K": 27.1, "600 K": 43.0, "1000 K": 55.4}, "isochoric_heat_capacity_J_per_K_mol_atoms": {"50 K": 5.5, "100 K": 11.7, "200 K": 18.5, "298 K": 21.3, "600 K": 23.9, "1000 K": 24.5}, "isochoric_specific_heat_at_298_K_J_per_g_K": 0.382, "mean_on_site_force_constant_N_per_m": {"Ba": 100, "Sc": 277, "O": 146, "S": 48}, "rms_displacement_along_one_axis_at_298_K_Å": {"Ba": 0.089, "Sc": 0.071, "O": 0.097, "S": 0.121}, "rms_displacement_along_one_axis_at_0_K_Å": {"Ba": 0.038, "Sc": 0.04, "O": 0.062, "S": 0.063}, "rms_displacement_by_axis_at_298_K_Å": {"Ba": {"c": 0.094, "perpendicular to c": 0.087}, "Sc": {"c": 0.078, "perpendicular to c": 0.067}, "O": {"c": 0.11, "perpendicular to c": 0.089}, "S": {"c": 0.156, "perpendicular to c": 0.099}}}, "ground_state": {"method": "r²SCAN", "program": "dft", "energy_above_hull_meV_per_atom": 0, "magnetic_order": "none"}, "notes_on_the_results": {"notes": ["The zone's boundary is listed only where a wave doubles the cell. The softest mode there has 73% of its kinetic energy on Ba, 15% on Sc and 13% on O, and moves the atoms mostly perpendicular to c. Ba moves furthest."]}, "run_times": {"this_property": ["r²SCAN single point, 13 runs (11 atoms, 128 k-points): 9 to 27 s each on 4 vCPUs (AMD EPYC), summing to 4.8 min.", "r²SCAN single point, 34 runs: from 13 s (22 atoms, 64 k-points) to 34 s (44 atoms, 32 k-points) on 16 vCPUs (AMD EPYC), summing to 11 min.", "r²SCAN DFPT permittivity and Born charges with their ground state (11 atoms, 50 k-points, further k-points of its own for the field's response): 29 s on 4 vCPUs (AMD EPYC).", "phonopy, phonon spectrum and thermal properties from given force constants (11 atoms): 3 s on 4 vCPUs (Intel Xeon).", "phonopy, phonon density of states from given force constants (11 atoms): 2 s on 4 vCPUs (Intel Xeon).", "phonopy, phonon dispersion from given force constants (11 atoms): 2 s on 4 vCPUs (Intel Xeon).", "Together these used 3.4 vCPU-hours."]}}